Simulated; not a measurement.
{"subject": "Segregation of O in place of N to the (11-22) twin boundary of TaN (WC type)", "series": ["Guests in place of N at the (11-22) twin boundary of TaN (WC type), in which the guest changes", "O in place of N at the grain boundaries of TaN (WC type), in which the boundary changes"], "method": "Plane-wave PAW r²SCAN, at a cutoff of 540 eV, with no spin–orbit coupling, zero-point energy or entropy. The periodic cell has 208 sites and one guest for every 0.84 nm² of the boundary, 9.7 Å from its images. Its size is fixed, and its second boundary, whose atoms are held, is 14.3 Å away. The learned potential PET-MAD proposed forms at the boundary from 29 starts. r²SCAN relaxed 3 of those forms, mostly the likeliest to be lowest. The perfect crystal, in a cell of 128 sites, was searched likewise. Throughout, the perfect crystal included, the guest replaces one N atom. It may prefer another sort of site, which isn't compared here. A guest beside a vacancy wasn't tried, and a large one may lie lower there. Relaxations ran to 0.015 eV/Å, looser than the program's default, on 4 k-points with a Gaussian smearing of 0.25 eV. Each energy is a single point on 24 k-points, at a smearing of 0.15 eV, with a search for lower electronic states, extrapolated to no smearing. In those the program solves a few k-points and interpolates to the rest, which isn't its default, and the search's trials take a coarser mesh. The other cells' meshes are about as dense. The other methods are such single points on r²SCAN's lowest structures, scaled to their own volume of TaN: PBEsol (510 eV, lengths × 0.9954) and RPBE (510 eV, lengths × 1.0098). Neighbours are an element's atoms up to 1.25 times as far as its nearest. A segregation energy is a form's energy less that of the guest's lowest form in the perfect crystal, so a negative one means that the boundary binds it. Whether the guest would dissolve or precipitate isn't tested.", "known_errors": "In our tests on 6 cases in conducting compounds, twice the area moved the lowest segregation energy by 0.03 eV on average (3% of the mean size, and at most 0.05 eV), and the change in the work of separation by 0.02 eV on average (2% of the mean size, and at most 0.03 eV). Harder searches on other potentials found a form over 0.05 eV lower, in the bulk or at the boundary, in 1 of 20 random cases, and on the faces in 1 of 20. The wider cells were of NiAl, RuAl and TiN, the searches were in those, ZrN and TaN, and neither had a silicide or an antisite.", "lab_check": "Too few measurements could be compared to pass or fail our segregation energies in conducting compounds. Against the only one, a loosely measured free energy in NiAl, r²SCAN bound the guest too strongly, by 438% of the measured size.", "clean_boundary": {"method": "r²SCAN", "crystal": "WC type", "disorientation_deg": 103.69, "energy_J_m2": 2.874, "excess_volume_A": 0.91, "work_of_separation_J_m2": 3.83, "roomiest_hole_radius_A": 2.39, "roomiest_hole_radius_in_the_bulk_A": 1.84, "repeat_in_coincidence_cells": 1, "found_by": "A search of 1,150 trials on interatomic potentials, ranked by the learned PET-MAD, varied the grains' slide, the boundary's number of atoms and its repeat, at the crystal's composition. r²SCAN relaxed the lowest candidates, and this is the lowest of those that ended soundly, or the simplest that ties with it."}, "in_the_perfect_crystal": [{"form": "in place of N", "r²SCAN": {"site_without_the_guest": {"neighbours": "6 Ta at a mean 2.23 Å and 8 N at a mean 2.92 Å", "Voronoi_volume_A3": 10.8}, "guest_to_neighbours_A": {"Ta": [2.25, 2.25, 2.25, 2.25, 2.25, 2.25], "N": [2.88, 2.88, 2.92, 2.92, 2.92, 2.92, 2.92, 2.92]}, "guest_Voronoi_volume_A3": 11.0, "largest_move_of_the_host_A": 0.03, "guest_Bader_charge_e": -1.33}}], "at_the_boundary": [{"form": "in place of N, 2.1 Å from the plane (the roomiest site)", "such_places_per_nm2": 9.55, "r²SCAN": {"site_without_the_guest": {"neighbours": "5 Ta at a mean 2.18 Å and 6 N at a mean 2.90 Å", "Voronoi_volume_A3": 13.0}, "guest_to_neighbours_A": {"Ta": [2.14, 2.16, 2.22, 2.24, 2.33], "N": [2.78, 2.87, 2.87, 2.9, 2.91, 3.02]}, "guest_Voronoi_volume_A3": 13.4, "largest_move_of_the_host_A": 0.08, "guest_Bader_charge_e": -1.33, "segregation_energy_eV": -0.99}}, {"form": "in place of N, 1.0 Å from the plane", "such_places_per_nm2": 9.55, "r²SCAN": {"site_without_the_guest": {"neighbours": "5 Ta at a mean 2.18 Å and 6 N at a mean 2.94 Å", "Voronoi_volume_A3": 12.5}, "guest_to_neighbours_A": {"Ta": [2.08, 2.17, 2.17, 2.21, 2.45], "N": [2.72, 2.94, 2.95, 2.98, 2.99, 3.02]}, "guest_Voronoi_volume_A3": 13.0, "largest_move_of_the_host_A": 0.07, "guest_Bader_charge_e": -1.41, "segregation_energy_eV": -0.58}}, {"form": "in place of N, 3.0 Å from the plane (the tightest site)", "such_places_per_nm2": 9.55, "r²SCAN": {"site_without_the_guest": {"neighbours": "6 Ta at a mean 2.24 Å and 8 N at a mean 2.90 Å", "Voronoi_volume_A3": 10.9}, "guest_to_neighbours_A": {"Ta": [2.24, 2.24, 2.25, 2.26, 2.32, 2.34], "N": [2.72, 2.87, 2.87, 2.9, 2.93, 2.94, 2.94, 2.95]}, "guest_Voronoi_volume_A3": 11.2, "largest_move_of_the_host_A": 0.06, "guest_Bader_charge_e": -1.34, "segregation_energy_eV": -0.37}}], "lowest_form": {"segregation_energy_eV": {"r²SCAN": -0.99, "PBEsol": -0.97, "RPBE": -0.96}, "agreement": "The methods agree on the sign. In r²SCAN, PBEsol and RPBE the boundary binds the guest. They span 0.03 eV, or 3% of the largest."}, "cohesion": {"method": "The cell is parted at the weakest cut that was found for the clean boundary (others may be as weak) by 13 Å of vacuum, with a dipole correction, and relaxed. The change in the work of separation is the guest's energy on the faces less that in its lowest form at the boundary (Rice and Wang's measure), so a positive one strengthens it and a negative one embrittles it. This is ideal brittle parting, with no plasticity, and it matters only as far as the guest gathers there. r²SCAN relaxed 2 of the potential's forms on the faces.", "lab_check": "Too few measurements could be compared to pass or fail our changes to cohesion in conducting compounds. r²SCAN had the right sign for 0 of 2 guests that mechanical tests find to strengthen NiAl's boundaries, or for 2 of 2 with the guest left where the cut finds it. No other compound was checked.", "doubts": ["Some of these results are doubtful; see the notes after them."], "with_the_guest_in_its_lowest_form_on_or_just_under_either_face": {"form": "in place of N, in the outermost plane of a face that ends in N and Ta", "r²SCAN": {"site_without_the_guest": {"neighbours": "3 Ta at a mean 2.11 Å and 4 N at a mean 2.96 Å"}, "guest_to_neighbours_A": {"Ta": [2.05, 2.14, 2.17], "N": [2.66, 3.01, 3.06, 3.09]}, "largest_move_of_the_host_A": 0.13, "guest_Bader_charge_e": -1.32, "change_in_work_function_eV": -0.02, "segregation_energy_eV": -1.43}, "change_in_work_of_separation_eV_per_guest": {"r²SCAN": -0.44, "PBEsol": -0.56, "RPBE": -0.55}, "at_this_coverage": {"r²SCAN": {"J_m2": -0.08, "percent_of_the_clean_work": -2.2}}, "agreement": "The methods agree on the sign. In r²SCAN, PBEsol and RPBE it lowers the work of separation of the boundary. They span 0.12 eV, or 21% of the largest."}, "with_the_guest_left_where_that_cut_finds_it": "That cut misses the guest, which stays 1.1 Å under a face.", "notes_on_the_results": {"doubts": ["In r²SCAN, on the faces, the cell without the guest is magnetic, which may be an artefact.", "In r²SCAN, on the faces, the final single point has forces of up to 0.26 eV/Å, so the form may lie somewhat lower."]}}, "structure": {"about": "The lowest form at the boundary, relaxed in r²SCAN, in Å, from the guest outwards. The boundary is normal to z.", "cell": [[5.086, 8.233, 0.0], [-5.086, 8.233, 0.0], [0.0, 0.0, 28.573]], "atoms": "O 0.00 0.00 0.00; Ta -0.87 -0.07 -1.96; Ta 1.67 1.01 -0.93; Ta 1.59 -1.04 1.15; Ta -0.88 2.06 0.13; Ta -0.86 -2.16 0.15; N -0.03 1.99 -1.95; N 2.51 -1.05 -0.91; N -0.04 -2.12 -1.94; N -2.55 -1.06 -0.89; N 2.46 1.14 1.06; N -2.59 1.16 1.06; Ta 1.68 -1.11 -2.98; Ta 1.54 3.10 1.13; Ta 1.66 -3.12 -0.92; Ta -3.42 1.00 -0.92; N 1.92 -0.92 3.15; Ta -3.52 -1.01 1.13; Ta -2.24 1.04 3.08; N -0.02 -0.11 -4.01; N 2.49 -2.97 1.06; N 2.52 0.94 -2.98; N -2.56 0.94 -2.98; N 2.52 3.05 -0.90; Ta 0.15 -0.08 4.07; N -2.61 -2.98 1.06; N -2.57 3.07 -0.91; N -0.01 4.12 -0.01; N 0.00 -4.13 -0.01; Ta 2.84 1.04 3.08; Ta -0.87 1.95 -4.01; Ta 1.68 3.00 -2.98; N -3.18 -0.91 3.15; Ta -0.86 4.05 -1.95; Ta -0.87 -2.17 -4.01; Ta 4.23 -0.08 -1.94; Ta -3.40 -1.12 -2.98; Ta -0.86 -4.20 -1.95; N -0.71 2.04 4.23; N -0.71 -2.07 4.23; N 1.91 3.20 3.15; Ta -2.25 -3.08 3.08; N 2.52 -3.17 -2.98; N -2.56 -3.17 -2.98; N -5.08 0.00 -0.01; Ta 2.85 -3.09 3.08; Ta 1.68 0.90 -5.04; Ta 1.66 5.11 -0.92; Ta 1.56 -5.13 1.14; N 1.86 0.99 5.11; N -0.02 4.01 -4.01; Ta 0.15 4.04 4.07; N 2.52 -1.16 -5.04; Ta -2.37 -1.08 5.13; N -2.56 -1.16 -5.04; N -0.02 -4.22 -4.01; Ta 0.15 -4.19 4.07; Ta 2.72 -1.08 5.13; N -3.23 0.99 5.11; Ta -0.87 -0.15 -6.07; Ta -3.41 0.90 -5.04; Ta -0.86 6.13 0.14; N -0.67 -0.09 6.16; Ta 1.68 -3.22 -5.04; N 1.91 -5.03 3.15; Ta 1.68 -5.23 -2.98; N 1.86 -3.13 5.11; Ta -0.86 -6.24 0.14; N -0.02 1.91 -6.07; N 2.53 2.96 -5.04; N -2.56 2.96 -5.04; Ta -4.94 -0.07 4.07; N -0.03 6.11 -1.95; Ta -2.37 3.04 5.13; N -0.02 -2.21 -6.07; Ta 0.16 1.96 6.16; Ta 0.16 -2.15 6.16; N -0.03 -6.25 -1.95; Ta 2.71 3.04 5.14; Ta -0.87 3.97 -6.07; Ta 1.68 5.02 -5.04; Ta -0.87 6.07 -4.01; Ta 1.68 -1.20 -7.09; N -0.67 4.03 6.16; Ta 4.22 -0.15 -6.07; N 1.86 5.11 5.11; Ta -0.87 -4.27 -6.07; N -0.67 -4.20 6.16; N -0.70 6.16 4.23; Ta -0.87 -6.29 -4.01; N 1.86 -1.13 7.19; N -0.71 -6.19 4.23; N 4.41 -0.09 6.16; N 2.53 0.85 -7.09; N -2.56 0.85 -7.09; Ta -2.39 0.93 7.19; Ta 2.70 0.93 7.19; Ta 1.68 2.92 -7.09; Ta -3.40 -1.20 -7.09; N -3.23 -1.13 7.19; N 1.86 2.99 7.19; N -0.03 -0.19 -8.13; N 2.53 -3.26 -7.09; N -2.56 -3.26 -7.09; Ta 0.16 -0.12 8.22; Ta -2.39 -3.19 7.19; Ta 2.70 -3.19 7.19; Ta -0.86 1.87 -8.13; N -3.23 2.99 7.19; N -0.69 1.94 8.22; Ta -0.86 -2.24 -8.13; N -0.69 -2.18 8.22; N -0.02 6.02 -6.07; Ta 0.16 6.08 6.16; N -0.02 -6.33 -6.07; Ta 0.16 -6.27 6.16; Ta 1.68 -5.32 -7.09; N -0.03 3.93 -8.13; N -0.02 8.12 -4.01; Ta 0.16 3.99 8.22; N -0.03 -4.31 -8.13; Ta 0.16 -4.24 8.22; Ta 1.67 0.80 -9.15; N 1.85 0.89 9.25; Ta -4.93 -0.12 8.22; N 2.53 -1.27 -9.18; N -2.56 -1.27 -9.18; Ta -2.38 -1.17 9.25; Ta 2.70 -1.17 9.25; Ta -3.41 0.80 -9.15; N -3.23 0.89 9.25; Ta 1.67 -3.32 -9.15; N 2.53 2.85 -9.18; N -2.56 2.85 -9.18; N 1.85 -3.23 9.25; Ta -2.38 2.95 9.25; Ta 2.70 2.95 9.25; Ta -0.86 5.99 -8.13; N 0.01 1.79 -10.06; N -0.69 6.05 8.22; Ta -0.84 -0.20 -10.22; N -0.69 -0.16 10.28; N 0.01 -2.32 -10.06; Ta -0.86 -6.36 -8.13; N -0.69 -6.30 8.22; Ta 0.16 1.90 10.28; Ta 0.16 -2.22 10.28; Ta 1.67 4.91 -9.15; N 1.85 5.00 9.25; Ta -0.84 3.91 -10.22; N -0.69 3.96 10.28; Ta 4.24 -0.20 -10.22; Ta -0.84 -4.32 -10.22; N -0.69 -4.28 10.28; N 4.40 -0.16 10.28; Ta 1.54 -1.32 -11.21; N 2.48 0.63 -11.14; N -0.03 8.04 -8.13; N -2.61 0.63 -11.14; N 1.85 -1.21 11.31; Ta -2.39 0.85 11.31; Ta 2.70 0.85 11.31; Ta 1.54 2.80 -11.21; N 0.01 5.91 -10.06; N 1.85 2.90 11.31; N -3.23 -1.21 11.31; Ta -3.54 -1.32 -11.21; Ta 0.16 6.02 10.28; N 2.48 -3.49 -11.14; N 0.01 -6.44 -10.06; N -2.61 -3.49 -11.14; Ta -2.39 -3.27 11.31; Ta 2.70 -3.27 11.31; Ta 0.16 -6.33 10.28; N -3.23 2.90 11.31; Ta 0.15 -0.19 12.34; N -0.68 1.86 12.34; Ta 1.54 -5.43 -11.21; N -0.68 -2.25 12.34; Ta 0.15 3.93 12.34; Ta 0.15 -4.31 12.34; Ta -4.94 -0.19 12.34; Ta -2.25 0.74 -13.16; N 1.90 -1.43 -13.22; Ta 2.84 0.74 -13.16; N 1.85 0.79 13.39; N 1.90 2.68 -13.22; Ta -2.38 -1.26 13.37; N -3.19 -1.43 -13.22; Ta 2.71 -1.26 13.37; N -0.68 5.98 12.34; Ta -2.25 -3.37 -13.16; N -3.24 0.79 13.39; N -3.19 2.68 -13.22; Ta -2.38 2.85 13.37; Ta 2.84 -3.37 -13.16; N -0.68 -6.37 12.34; N 1.85 -3.33 13.39; Ta 2.71 2.85 13.37; Ta 0.14 1.85 -14.15; N -0.71 -0.27 14.27; Ta 0.14 -2.26 -14.15; N 1.85 4.90 13.39; N -0.71 3.85 14.27; N 4.37 -0.27 14.27; N -0.71 -4.38 14.27; Ta 0.14 5.97 -14.15; Ta 0.14 -6.38 -14.15"}, "run_times": ["relaxations with the learned potential PET-MAD, which propose the guest's sites, 3 runs (128 to 208 atoms): 117 to 267 s each on 16 vCPUs (AMD EPYC, Intel Xeon).", "r²SCAN relaxation, 2 runs (128 atoms): 329 to 571 s each on 8 vCPUs (Intel Xeon).", "r²SCAN single point, with a search for lower electronic states, in the DFT code, 2 runs (128 atoms): 715 to 982 s each on 16 vCPUs (Intel Xeon).", "PBEsol stresses of the perfect crystal, for its lattice, in the DFT code (2 atoms): 7 s on 16 vCPUs (AMD EPYC).", "PBEsol single point, with a search for lower electronic states, in the DFT code, 2 runs (128 atoms): 342 to 375 s each on 16 vCPUs (AMD EPYC, Intel Xeon).", "RPBE stresses of the perfect crystal, for its lattice, in the DFT code (2 atoms): 10 s on 16 vCPUs (AMD EPYC).", "RPBE single point, with a search for lower electronic states, in the DFT code, 2 runs (128 atoms): 832 to 957 s each on 16 vCPUs (Intel Xeon).", "r²SCAN relaxation, 5 runs (208 atoms): 498 to 1,841 s each on 16 vCPUs (AMD EPYC, Intel Xeon).", "r²SCAN single point, with a search for lower electronic states, in the DFT code, 7 runs (208 atoms): 336 to 946 s each on one H100.", "r²SCAN single point, with a search for lower electronic states, in the DFT code, in which at least one calculation stopped for want of memory, 2 runs (208 atoms): 22,381 to 28,591 s each on 16 vCPUs (Intel Xeon).", "PBEsol single point, with a search for lower electronic states, in the DFT code, 5 runs (208 atoms): 37 to 76 s each on one H100.", "RPBE single point, with a search for lower electronic states, in the DFT code, 5 runs (208 atoms): 38 to 108 s each on one H100.", "r²SCAN relaxation, 4 runs (208 atoms): 25 to 34 s each on one H100."]}